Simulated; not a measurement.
{"property": "binding energies and charge levels of a defect pair", "host": "bulk 2H-MoS₂", "formula": "MoS2", "space_group": "P6_3/mmc", "defect": "F on a site of S next to N on a site of S", "symbol": "F_S–N_S", "method": "The defects' values and the gaps are calculated by DFT, and not measured. The main ones are the hybrid HSE06's, with r²SCAN's beside them where those were obtained. The program is the DFT code, a plane-wave PAW code, at 420 eV, with one mean-value k-point in each supercell. In every functional the cell is held at the measured lattice, and the host's sites and the distances between them are r²SCAN's. At each charge r²SCAN relaxed many starts in the small cell (sites, bonds made or broken, spins and random moves), and the best of those in the main cell. HSE06 then relaxed the best few at the charges that might be stable, with further starts where a carrier might settle on one atom. Charged cells have Kumagai and Oba's correction (Phys. Rev. B 89, 195205), by our own code, with the static permittivity. Band edges are the perfect crystal's in the same functional, a hybrid's from a coarse mesh plus r²SCAN's change to a fine one, and they aren't shifted to the measured gap. As a check of the size, r²SCAN's lowest structures were relaxed again in the large cell. There is no spin–orbit coupling, dispersion term or vibrational energy. Each run's spin is collinear and fixed. Open shells with no net spin were tried only on dangling bonds in a covalent crystal, or where some moments had turned over by themselves. Holes on separate anions were mostly tried only with parallel spins, so their net spin is undecided.", "known_error": "Against 60 measured levels of pairs, most of them in Si and none a deep one in an oxide, this method's HSE06 missed by 0.09 eV on average and by at most 0.42, so close levels or spins may be in the wrong order, and 14 of the 60 came out metastable or at or beyond a band's edge. Against 18 measured binding energies HSE06 missed by 0.21 eV on average and by at most 0.74, nearly always binding too strongly. Other functionals' values weren't checked against measurements. Levels in wide-gap oxides and nitrides are probably less sure, since they move with the share of exact exchange. The large cell moved about 95% of r²SCAN's levels and bindings by 0.09 eV or less, though it tends to move a layered host's further. Searching 61 defects again, with three times the random moves, found a lower state in HSE06 for 5 of them, by 0.2 to 0.5 eV, and at 7 of 183 stable charges.", "definitions": "The two parts are nearest neighbours of their kinds of site, and an interstitial lies beside its partner or on an atom beside it. A binding energy is the separate parts' energy less the pair's, so it's positive where they attract. At a fixed charge the parts share it in the cheapest way that their counted states allow, which may leave a hole (h⁺) or an electron (e⁻) to the crystal. At a given Fermi level each has its own stable charge, and electrons come and go at that level. A neutral defect is the lowest of its neutral state and its charged ones with their carriers given to the crystal, at the band's edge or self-trapped. Each charge has the lowest sites, shape and spin that were found for it, so a level may join states on unlike sites. Levels are thermodynamic. Stable charges, structures and unlabelled values are HSE06's. A level at or just beyond an edge is of a localised state, and may lie inside the real gap, above all where HSE06's is too narrow. Another functional's values are for the same charges, from its own valence band, and may lie outside its own gap. They're left out where no such state was obtained in it, or its lowest isn't counted. A state isn't counted if a carrier has over 30% of its weight spread on the far half of the atoms, so shallow, hydrogen-like levels are missing, and such a donor or acceptor shows as charged across the gap. Nor is one in which the host breaks down at an extreme charge, by joining its anions with more holes than the parts bring or by further atoms leaving their sites, though most that have a milder charge's shape do count, as do most pairs with v_O at +2. Such states weren't searched in full. A state's energy is its cell's less the perfect cell's, with its electrons exchanged at the valence band's top and no reservoir for its atoms. Its nearest atoms are in Å from its middle. An atom's moment is the spin in its share of the cell, which can be a neighbour's dangling bond's. A small v is a vacancy.", "notes_with_values_in_HSE06_unless_they_name_another_method": [], "band_gap_eV": {"HSE06": 1.44, "r2SCAN": 1.0}, "binding_energies": {"at_fixed_charge": [{"reaction": "F_S(+1) + N_S(-1) → F_S–N_S(0)", "binding_eV": {"HSE06": 1.03, "r2SCAN": 0.97, "r2SCAN_in_the_large_cell": 0.94}}, {"reaction": "F_S(0) + N_S(-1) → F_S–N_S(-1)", "binding_eV": {"HSE06": 0.47, "r2SCAN": 0.45, "r2SCAN_in_the_large_cell": 0.46}}], "by_fermi_level_in_HSE06": [{"fermi_level": "the valence band's top", "reaction": "F_S(+1) + N_S(0) + e⁻ → F_S–N_S(0)", "binding_eV": {"HSE06": 0.75}}, {"fermi_level": "mid-gap", "reaction": "F_S(0) + N_S(-1) → F_S–N_S(0) + e⁻", "binding_eV": {"HSE06": 0.87}}, {"fermi_level": "the conduction band's bottom", "reaction": "F_S(-1) + N_S(-1) → F_S–N_S(-1) + e⁻", "binding_eV": {"HSE06": 0.4}}], "between_neutral_defects_in_HSE06": {"binding_eV": {"HSE06": 1.31}, "with_their_carriers_in_the_crystal": []}, "further_apart_in_r2SCAN": {"charge": 0, "about": "Some pairings beyond nearest neighbours, on the nearest pair's kinds of site, each relaxed once at its spin, with no search. A negative energy means that it's bound more strongly.", "pairings": [{"sites_apart_Å": 4.44, "energy_above_the_nearest_pair_eV": {"r2SCAN": 0.5}}, {"sites_apart_Å": 4.77, "energy_above_the_nearest_pair_eV": {"r2SCAN": 0.81}}, {"sites_apart_Å": 4.77, "energy_above_the_nearest_pair_eV": {"r2SCAN": 0.82}}]}}, "stable_charges_in_HSE06": [0, -1], "charge_transition_levels": [{"transition": "(0/-1)", "above_valence_band_eV": {"HSE06": 1.11, "r2SCAN": 0.95, "r2SCAN_in_the_large_cell": 0.95}, "below_conduction_band_in_HSE06_eV": 0.32}], "parts_alone": {"F_S": {"stable_charges_in_HSE06": [1, 0, -1], "charge_transition_levels": [{"transition": "(+1/0)", "above_valence_band_eV": {"HSE06": 0.56, "r2SCAN": 0.44, "r2SCAN_in_the_large_cell": 0.47}, "below_conduction_band_in_HSE06_eV": 0.88}, {"transition": "(0/-1)", "above_valence_band_eV": {"HSE06": 1.36, "r2SCAN": 1.05, "r2SCAN_in_the_large_cell": 1.04}, "below_conduction_band_in_HSE06_eV": 0.07}]}, "N_S": {"stable_charges_in_HSE06": [0, -1], "charge_transition_levels": [{"transition": "(0/-1)", "above_valence_band_eV": {"HSE06": 0.28, "r2SCAN": 0.12, "r2SCAN_in_the_large_cell": 0.11}, "below_conduction_band_in_HSE06_eV": 1.16}]}}, "states": [{"method": "HSE06", "charge": 0, "stable_for_fermi_levels_eV": [0.0, 1.11], "net_spin_μB": 0, "structure": "One N lies 0.64 Å from a 3-fold site of S, with 3 Mo at 1.96 to 1.97 Å and 1 F at 2.38 Å. One F lies on a 3-fold site of S, with 3 Mo at 2.26 Å and 1 N at 2.38 Å. Those two atoms are 2.38 Å apart.", "energy_eV": {"HSE06": 616.446}, "of_which_Kumagai_Oba_correction_eV": 0, "nearest_atoms": ["N 0.00 0.00 1.19", "F 0.00 0.00 -1.19", "Mo 0.00 1.73 0.26", "Mo -1.50 -0.86 0.26", "Mo 1.50 -0.86 0.26", "S -1.57 -2.70 -1.26", "S 1.57 -2.70 -1.26", "S -1.55 2.71 -1.26", "S 1.56 2.72 -1.26", "S 3.13 -0.01 -1.26", "S -3.13 -0.01 -1.26", "S -1.58 -2.67 1.80", "S -1.52 2.71 1.80", "S 1.58 -2.67 1.80", "S 1.52 2.71 1.80", "S -3.11 -0.04 1.80", "S 3.11 -0.04 1.80"], "next_state_found": {"method": "HSE06", "higher_by_eV": {"HSE06": 0.42}, "net_spin_μB": 0, "structure": "One N lies 0.57 Å from a 3-fold site of S, with 3 Mo at 1.95 to 2.03 Å. One F lies 0.32 Å from a 3-fold site of S, with 3 Mo at 2.18 to 2.29 Å and 1 S at 2.77 Å. Those two atoms are 3.12 Å apart."}}, {"method": "HSE06", "charge": -1, "stable_for_fermi_levels_eV": [1.11, 1.44], "net_spin_μB": 1, "structure": "One F lies 0.35 Å from a 3-fold site of S, with 3 Mo at 2.17 to 2.74 Å and 1 N at 2.48 Å. One N lies 0.67 Å from a 3-fold site of S, with 3 Mo at 1.95 to 1.98 Å and 1 F at 2.48 Å. Those two atoms are 2.48 Å apart. Its largest moments, in μB, are 0.72 on Mo, 0.11 on Mo and 0.10 on Mo.", "energy_eV": {"HSE06": 617.56}, "of_which_Kumagai_Oba_correction_eV": 0.256, "nearest_atoms": ["F 0.17 -0.10 -1.22", "N -0.17 0.10 1.22", "Mo -1.72 0.99 0.45", "Mo 1.36 0.92 0.28", "Mo -0.12 -1.64 0.28", "S 1.45 -2.66 -1.21", "S 3.03 0.08 -1.21", "S 1.43 2.78 -1.21", "S -1.70 -2.63 -1.21", "S 1.44 2.73 1.84", "S -1.64 -2.62 1.84", "S 2.95 0.11 1.85", "S 1.38 -2.62 1.85", "S -1.71 2.84 1.93", "S -3.32 0.06 1.94"], "next_state_found": {"method": "HSE06", "higher_by_eV": {"HSE06": 0.28}, "net_spin_μB": 1, "structure": "One N lies 0.55 Å from a 3-fold site of S, with 3 Mo at 1.97 to 2.02 Å. One F lies 0.44 Å from a 3-fold site of S, with 3 Mo at 2.13 to 2.72 Å. Those two atoms are 2.83 Å apart. Its largest moments, in μB, are 0.83 on Mo."}}, {"method": "HSE06", "charge": -2, "stable_for_fermi_levels_eV": null, "net_spin_μB": 0, "structure": "One N lies 0.54 Å from a 3-fold site of S, with 3 Mo at 1.99 to 2.01 Å. One F lies 0.59 Å from a 3-fold site of S, with 2 Mo at 2.12 to 2.15 Å, 1 N at 2.69 Å and 1 S at 2.74 Å. Those two atoms are 2.69 Å apart.", "energy_eV": {"HSE06": 619.549}, "of_which_Kumagai_Oba_correction_eV": 0.758}, {"method": "HSE06", "charge": -3, "stable_for_fermi_levels_eV": null, "net_spin_μB": 1, "structure": "One F lies 0.50 Å from a 3-fold site of S, with 2 Mo at 2.14 to 2.15 Å and 1 S at 2.74 Å. One N lies 0.56 Å from a 3-fold site of S, with 3 Mo at 2.01 Å. Those two atoms are 4.26 Å apart. Its largest moments, in μB, are 0.62 on Mo, 0.25 on Mo and 0.10 on Mo.", "energy_eV": {"HSE06": 621.382}, "of_which_Kumagai_Oba_correction_eV": 1.307}], "search": {"charges_tried": [-4, -3, -2, -1, 0, 1, 2], "r2SCAN_relaxations_in_the_small_cell": 379, "r2SCAN_relaxations_in_the_main_cell": 30, "HSE06_relaxations": 9}, "host_crystal": {"lattice": "measured (Physical Review B 65, 0921051, 2002), with the atoms relaxed in r²SCAN", "primitive_cell_Å": ["3.1690 0.0000 0.0000", "-1.5845 2.7444 0.0000", "0.0000 0.0000 12.3240"], "atoms_Å": ["Mo 0.0000 1.8296 3.0810", "Mo 1.5845 0.9148 9.2430", "S 0.0000 1.8296 7.6898", "S 1.5845 0.9148 4.6342", "S 1.5845 0.9148 1.5278", "S 0.0000 1.8296 10.7962"], "static_permittivity_in_r2SCAN_xx_yy_zz": [14.9, 14.9, 6.0], "supercells": {"small": {"atoms": 72, "nearest_image_Å": 11}, "main": {"atoms": 120, "nearest_image_Å": 12.7, "matrix": [[4, 0, 0], [0, -1, -1], [3, 5, 0]], "k_point": [0.23, 0.27, 0.25]}, "large": {"atoms": 240, "nearest_image_Å": 17.6}}}, "run_times": ["search of many r²SCAN relaxations, four at a time, in the small cell, 11 runs (72 atoms): 865 to 2,869 s each on 16 vCPUs (AMD EPYC).", "r²SCAN relaxation, in the main cell, 37 runs: 61 to 322 s each on 8 vCPUs (AMD EPYC, Intel Xeon).", "HSE06 band edges, in the primitive cell (6 atoms): 14 s on 32 vCPUs (AMD EPYC).", "r²SCAN band edges, in the primitive cell, 2 runs (6 atoms): 10 s each on 32 vCPUs (AMD EPYC).", "HSE06 relaxation, in the main cell, 10 runs: 6 to 28 s each on one H100.", "r²SCAN relaxation, in the large cell: 50 s on 32 vCPUs (AMD EPYC).", "r²SCAN relaxation, in the large cell, 2 runs: 6 to 10 s each on one H100."]}